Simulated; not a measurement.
{"formula": "BaNb(BO3)2", "space_group": "R-3", "property": "magnetic ordering temperature, exchange couplings and magnons", "method": {"name": "r²SCAN fit to collinear orders' energies, with a classical Monte Carlo", "program": "The DFT code and UppASD 6.0.2", "known_error": "On insulators in our tests, it came within a quarter of the measured ordering temperature for 8 of 17, and was mostly too high."}, "notes": ["These values belong to the calculated collinear order, which may well not be the real one, and another order would have others.", "The couplings are from the energies of collinear orders, with the relaxed crystal held. 14 runs were made, in cells of up to 40 atoms. The k-meshes have 45 to 98 points.", "The model leaves out anisotropy, which can hold a collinear order against a small gain.", "The Curie–Weiss temperature is much rougher than an ordering temperature, and can have the wrong sign where couplings compete.", "A coupling's neighbours are the number of such pairs that an atom of its first site has, on average.", "With the same couplings, quantum spins S would have mean-field and Curie–Weiss temperatures (S + 1)/S times as large as these classical ones.", "The remaining notes are on the crystal's structure and ground state.", "r²SCAN can choose the wrong magnetic order, or give one to a crystal that really has none."], "caution": "Some of these results are doubtful; see the notes after them.", "structure": {"cell": {"a": 5.197, "c": 16.386}, "sites": [["Ba", "3a", 0, 0, 0], ["Nb", "3b", 0, 0, 0.5], ["B", "6c", 0, 0, 0.2362], ["O", "18f", 0.0333, 0.4733, 0.9053]], "relaxed_in": "r²SCAN", "starting_structure": "a calculated one from the Alexandria database"}, "values": {"neel_temperature_K": null, "mean_field_temperature_K": null, "curie_weiss_temperature_K": -4.2, "model_keeps_the_order": false, "magnon_bandwidth_meV": null, "mean_spins_with_what_they_induce_μB": {"Nb": 1.0}, "chief_couplings": [{"pair": "Nb–Nb", "distance_Å": 5.2, "neighbours": 6, "spins": "67% opposed", "J_meV": -0.23}, {"pair": "Nb–Nb", "distance_Å": 6.23, "neighbours": 6, "spins": "67% opposed", "J_meV": 0.05}]}, "ground_state": {"method": "r²SCAN", "program": "dft", "energy_above_hull_meV_per_atom": 52, "magnetic_order": "antiferromagnetic", "kind_of_order_is_decided_in_this_method": false}, "notes_on_the_results": {"notes": ["They are fitted to E = −Σ J e·e over pairs of unit vectors, so a positive J favours parallel spins. There are 4 couplings, out to 9.0 Å, which take in those of longer bonds. Of the couplings, 2 are too small to tell from none, and taken as none. The fit misses the energies by 0.05 meV per spin, where those energies span 1.1 meV per spin. So large a misfit could hide weak couplings that matter, so the results are rough.", "All of one atom's couplings add up to: Nb +0.36 meV. In such a sum each counts as positive where it favours this order. In the model, parallel spins lie 0.73 meV per spin above this order, with the structure held.", "Cooled in UppASD, the model ends in a spiral or canted state, 0.17 meV per spin below this order. That gain is 47.7% of the cooled state's energy. In that state the Nb–Nb pairs at 5.20 Å that are parallel in this order have a mean cosine of −0.38, and the Nb–Nb pairs at 5.20 Å that are opposed in this order have a mean cosine of −0.54.", "In a classical Monte Carlo (UppASD) the cooled state orders at 0.88 K, against 2.7 K in mean field. Since that state isn't the collinear order that was calculated, neither of its temperatures is given as a value. In one direction the order has next to no stiffness, so the Monte Carlo's figure depends much on the shape of the sample that was simulated, and isn't given as a value.", "The remaining notes are on the crystal's structure and ground state.", "The magnetic order is undecided, since the lowest states are too close to rank with confidence.", "The gap depends on the order: in r²SCAN and on the same k-points, another state, with a net moment of 1.0 μB per formula unit, has a gap that is 0.07 eV narrower.", "Without a U, the gap in r²SCAN of a compound with moments on an open d shell can be several times too narrow."]}, "run_times": {"this_property": ["r²SCAN single point, 14 runs (spin-polarised): from 8 s (20 atoms, 98 k-points) to 32 s (40 atoms, 45 k-points) on 16 vCPUs (AMD EPYC), summing to 4.6 min.", "UppASD, classical Heisenberg Monte Carlo temperature scan with the model's ground state (2 spins and 12 couplings per cell, supercells of some thousands of spins): 92 s on 16 vCPUs (AMD EPYC).", "Together these used 98 vCPU-minutes."]}}